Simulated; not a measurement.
{"formula": "Mo(O2)F5", "space_group": "Immm", "property": "a calculation that gave no result", "of": {"calculation": "magnetocrystalline anisotropy", "settings": {"functional": "r2SCAN", "self-consistent": false}}, "method": {"name": "magnetocrystalline anisotropy, for the crystal as relaxed in r²SCAN+rVV10", "program": "dft"}, "notes": ["The remaining notes are on the crystal's structure and ground state.", "r²SCAN+rVV10 can give a metal moments that are too large, or that the real one lacks, and can choose the wrong order."], "caution": "The crystal's structure or ground state is in some doubt; see the notes after the results.", "structure": {"cell": {"a": 3.987, "b": 7.367, "c": 8.211}, "sites": [["Mo", "2a", 0, 0, 0], ["O", "4f", 0.3488, 0.5, 0], ["F", "2b", 0, 0.5, 0.5], ["F", "8l", 0, 0.1768, 0.1586]], "relaxed_in": "r²SCAN+rVV10", "starting_structure": "a calculated one from the Alexandria database"}, "ground_state": {"method": "r²SCAN+rVV10", "program": "dft", "energy_above_hull_meV_per_atom": 210, "magnetic_order": "ferromagnetic", "kind_of_order_is_decided_in_this_method": false}, "notes_on_the_results": {"notes": ["The anisotropy is not settled, since the spins' response to spin–orbit coupling could not be solved.", "The remaining notes are on the crystal's structure and ground state.", "The magnetic order is undecided, since the lowest states are too close to rank with confidence.", "The crystal's O₂ or O₃ groups have unpaired electrons, which r²SCAN+rVV10 spreads into a band. The superoxides of K, Rb and Cs are really insulators (Kováčik et al., 2012, arXiv:1206.1423), and this crystal may well be one too."]}, "run_times": {"this_calculation": ["r²SCAN single point with force-theorem magnetic anisotropy, stopped by an error (8 atoms, 375 k-points, spin-polarised): 18 s on 16 vCPUs (Intel Xeon)."]}}